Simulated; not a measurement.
{"formula": "Th3Al2C2", "space_group": "I4/mmm", "property": "plasma frequency and Fermi velocity", "method": {"name": "r²SCAN", "program": "The DFT code and BoltzTraP2 26.3.1", "known_error": "In our tests on 28 metals, its plasma frequencies missed the measured ones by 13% in the median and were mostly too high, most of all in the magnets Fe and FeSn, at 1.7 and 2.6 times the measured."}, "notes": ["BoltzTraP2 interpolated the bands from 335 irreducible k-points. The sums over the Fermi surface are at 300 K, without spin–orbit coupling. The plasma frequency is Drude's, unscreened. All electrons are taken to have one mean free path λ, which isn't calculated. Correlations that make electrons heavier are left out."], "values": {"plasma_frequency_eV": 2.56, "rms_fermi_velocity_1e5_m_per_s": 4.44, "resistivity_times_mean_free_path_1e-16_ohm_m2": 35.1, "lowest_plasma_frequency_eV": 2.12, "highest_plasma_frequency_eV": 2.75, "resistivity_times_mean_free_path_along_best_axis_1e-16_ohm_m2": 31.2, "resistivity_times_mean_free_path_along_worst_axis_1e-16_ohm_m2": 46.7}, "structure": {"cell": {"a": 3.768, "c": 20.786}, "sites": [["Th", "2a", 0, 0, 0], ["Th", "4e", 0, 0, 0.187], ["Al", "4e", 0, 0, 0.4047], ["C", "4e", 0, 0, 0.3059]], "relaxed_in": "r²SCAN", "starting_structure": "a calculated one, made by putting other elements into a structure from the Materials Project or the Crystallography Open Database and relaxing it with the learned potential PET-OMat"}, "ground_state": {"method": "r²SCAN", "program": "dft", "energy_above_hull_meV_per_atom": 5, "magnetic_order": "none"}, "notes_on_the_results": {"notes": ["The plasma frequency is 2.75 eV in the ab plane and 2.12 along c, with a root mean square of 2.56. On their own k-mesh, these sums have 0.27 states per eV and atom at the Fermi level.", "The resistivity times λ is 31.2 × 10⁻¹⁶ Ω m² in the ab plane and 46.7 along c, with a harmonic mean of 35.1."]}, "run_times": {"this_property": ["r²SCAN single point with band energies, 2 runs (7 atoms, 288 k-points): 17 s (bands at 65 k-points) and 23 s (bands at 157 k-points) on 4 vCPUs (Intel Xeon).", "r²SCAN single point with band energies, 3 runs (7 atoms, 288 k-points): from 11 s (bands at 335 k-points) to 13 s (bands at 320 k-points) on 16 vCPUs (Intel Xeon), summing to 37 s.", "BoltzTraP2, band interpolation and Boltzmann transport, 3 runs (7 atoms, 4 bands): from 5 s (65 irreducible k-points) to 6 s (335 irreducible k-points) on 4 vCPUs (AMD EPYC), summing to 16 s.", "Together these used 14 vCPU-minutes."]}}